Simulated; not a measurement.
{"material": "amorphous Sn₄₇Zn₃₉In₈Ge₆ oxide", "nominal_atomic_percent": {"Ge": 2.33, "In": 3.11, "O": 61.09, "Sn": 18.29, "Zn": 15.18}, "how_its_cells_were_made": "The learned potential PET-MAD-S 1.6 cooled 6 melts of about 99 atoms (starting temperature 3100 to 3600 K) at 69 to 80 K/ps, with its pressure corrected to DFT's, to 45% of their starting temperature, and then to 300 K in a few ps. VASP, in r²SCAN+rVV10 without spin, then relaxed each glass's atoms and volume at 0 K. Springs kept the hot anions from pairing. So fast a quench leaves more disorder than a real glass has, and the composition may really crystallise or unmix.", "cell": "Number 1 of 6. One cell's values scatter about the glass's.", "atoms_in_the_cell": {"Ge": 2, "In": 4, "O": 61, "Sn": 18, "Zn": 15}, "structure": {"method": "A learned potential's quench, last relaxed in r²SCAN+rVV10 by our DFT code.", "cubic_cell_side_angstrom": 10.92, "positions_angstrom": {"Ge": [[6.26, 2.02, 8.15], [7.15, 8.94, 8.56]], "In": [[5.26, 10.56, 6.09], [4.34, 4.15, 9.19], [7.78, 3.78, 10.58], [8.56, 7.39, 0.25]], "O": [[9.29, 0.61, 10.56], [5.46, 8.93, 8.02], [3.21, 0.02, 10.64], [0.62, 10.61, 0.35], [2.64, 2.87, 6.74], [6.77, 2.19, 0.57], [4.12, 6.34, 8.72], [2.46, 3.48, 9.37], [0.35, 0.95, 3.1], [9.63, 0.42, 7.89], [7.09, 4.17, 2.17], [1.91, 8.09, 0.82], [7.87, 9.29, 1.09], [0.31, 9.1, 8.01], [4.72, 8.61, 10.66], [8.33, 5.96, 4.62], [3.99, 5.46, 0.3], [9.29, 0.1, 5.06], [10.56, 8.26, 5.56], [2.21, 8.61, 4.61], [8.57, 0.86, 2.26], [3.68, 10.54, 7.63], [6.81, 10.39, 9.57], [4.23, 2.13, 2.8], [1.07, 5.88, 10.16], [4.93, 8.58, 5.51], [4.99, 1.54, 9.28], [6.63, 0.82, 6.97], [9.11, 5.4, 10.6], [0.73, 5.9, 7.41], [3.22, 6.5, 5.78], [9.02, 6.65, 2.21], [5.61, 10.82, 1.23], [10.85, 3.14, 6.43], [1.26, 0.93, 8.65], [6.13, 4.85, 9.94], [2.1, 3.25, 3.98], [6.52, 6.87, 1.13], [7.2, 7.49, 9.53], [9.67, 3.21, 3.99], [8.16, 8.9, 7.16], [0.91, 0.12, 5.68], [10.14, 8.42, 10.23], [0.08, 5.89, 4.59], [1.18, 2.38, 0.76], [10.78, 8.93, 2.87], [0.83, 5.01, 1.68], [9.54, 3.04, 0.94], [8.01, 8.57, 4.1], [2.64, 10.88, 2.61], [6.36, 6.43, 6.74], [10.63, 3.44, 9.14], [5.7, 6.7, 3.91], [7.74, 2.48, 8.94], [4.41, 8.94, 2.62], [8.3, 3.95, 6.69], [2.84, 6.22, 2.89], [3.67, 0.91, 5.25], [6.14, 0.02, 4.18], [5.46, 3.88, 4.74], [5.39, 3.43, 7.5]], "Sn": [[3.85, 7.53, 4.0], [10.83, 4.35, 0.03], [1.17, 3.98, 7.86], [1.19, 10.12, 3.84], [4.61, 7.23, 7.03], [10.44, 1.2, 1.24], [9.88, 9.87, 6.55], [10.72, 10.51, 9.4], [5.38, 6.69, 10.35], [9.71, 7.51, 3.9], [7.17, 5.99, 2.86], [4.68, 10.42, 9.47], [2.29, 0.85, 6.94], [2.27, 6.18, 0.9], [7.49, 0.29, 0.52], [4.62, 0.11, 2.95], [9.65, 4.55, 5.42], [3.81, 2.94, 4.94]], "Zn": [[8.02, 10.49, 3.72], [2.24, 1.64, 10.21], [8.44, 2.85, 2.63], [9.33, 2.45, 7.81], [6.02, 8.8, 1.48], [10.44, 1.65, 4.85], [0.32, 7.24, 8.92], [5.65, 2.94, 1.92], [1.27, 7.09, 5.87], [6.97, 7.63, 5.37], [3.12, 9.5, 0.96], [6.5, 4.53, 6.27], [2.12, 2.03, 2.45], [0.15, 8.8, 0.97], [1.44, 4.96, 3.54]]}}, "density": {"method": "The volume that VASP's r²SCAN+rVV10 gave after the learned potential's quench.", "known_error": "It was 4% from the measured density (root mean square) in 45 oxide glasses and dense films.", "g_per_cm3": 5.99}, "thermal_conductivity": {"method": "Calculated by the harmonic theory of Allen and Feldman, in r²SCAN+rVV10 without spin, by our plane-wave PAW DFT code. That relaxed the cell's atoms again at its volume, to 0.003 eV/Å, and found its force constants by perturbation theory, at 500 eV and Γ. They were interpolated to 4×4×4 wavevectors, with the long-ranged forces of the Born charges. A mode's diffusivity sums its couplings to the others by the heat flux, and we gave that sum's delta function a Gaussian's standard deviation of 0.99 meV, which is four spacings of the lower half of the modes. The modes have Bose–Einstein statistics, and the structure is frozen at every temperature. Anharmonicity, the long free paths of sound waves, any electrons' heat and a film's interfaces are left out.", "known_error": "It usually reads low, and it failed its check on films. For about 55 bulk oxide glasses at room temperature, it gave a median 0.8 of the measured value, and 0.65 to 1.1 for eight in ten. About a quarter of those were measured as diffusivities, which we multiplied by our own heat capacities. For 19 oxide and nitride films the median was 0.8 too, but that range was 0.5 to 1.6, and it predicted the changes between one laboratory's films no better than assuming none. In–Zn and In–Ga–Zn oxides read 0.45 to 0.75, and no oxide of Hf or Zr could be checked. Other temperatures are nearly unchecked, and the cold values can be much lower still, as Si₃N₄'s was at 100 K.", "at_300_k_w_per_m_k": 0.733, "along_x_y_and_z_at_300_k_w_per_m_k": [0.737, 0.714, 0.748], "by_temperature_w_per_m_k": {"100 K": 0.421, "150 K": 0.547, "200 K": 0.633, "250 K": 0.692, "300 K": 0.733, "400 K": 0.783, "500 K": 0.811, "600 K": 0.827}}, "dielectric_response": {"method": "Perturbation theory in r²SCAN+rVV10 by our DFT code, on a shifted 2×2×2 mesh, with the ions' part from the harmonic modes at Γ. One soft mode can dominate that part in a cell.", "known_error": "These weren't themselves checked against measurements. In 356 oxide cells both constants were a median 2% above those of a method in VASP, whose static constant erred by about 25% against measured oxides. That one was 1.6 to 1.8 times too high for five of nine films with much La or Zr, and only 0.4 to 0.6 of the four highest measured constants, those of Nb₂O₅, SrTa₂O₆, LaLuO₃ and a bismuth borate.", "electronic_dielectric_constant": 4.12, "static_dielectric_constant": 12.9, "mean_born_charges_e": {"Ge": 3.24, "In": 3.28, "O": -2.02, "Sn": 3.92, "Zn": 2.19}}, "run_times": ["r²SCAN+rVV10 relaxation, perturbation theory with a field and Allen–Feldman sums in our DFT code (100 atoms): 663 s on 16 vCPUs (AMD EPYC)."]}